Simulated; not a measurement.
{"formula": "Hg3CdS4", "space_group": "Pmn2_1", "property": "point defect", "of": {"defect": "interstitial H"}, "method": {"name": "r²SCAN+rVV10 supercell at one k-point, searched from several starting structures in PBEsol, corrected for its size, and set against HSE06's band edges", "program": "VASP 6.6.1, with our DFT code for the band edges and the permittivity, and pydefect 0.10.1 for the correction", "known_error": "Hydrogen's levels were 0.07 eV from measured ones on average in eight semiconductors; formation energies were 0.5 eV off for Schottky and Frenkel pairs, nearly all in halides, and a like calculation of neutral oxygen vacancies was 0.8 eV off."}, "notes": ["Charges from +1 to −1 were calculated, in a supercell of 48 atoms whose images lie 9.9 Å apart. There, at one mean-value k-point, away from Γ, VASP relaxed twelve defect structures with PBEsol, and then, with r²SCAN+rVV10, the best at each charge that the defect held. A relaxation stops, often at its first step in the second functional, once it is predicted to gain under 4 meV more in the first or 8 meV in the second, and that gain is counted. One that runs out of steps may have up to 50 meV left. The size correction (after Kumagai and Oba) uses a static permittivity of 15.6 to 16.8 by axis, from our DFT code's perturbation theory with r²SCAN. That functional gives this crystal a direct gap of only 0.31 eV, so the permittivity is a rough one, from a coarse k-mesh that avoids the points of high symmetry.", "H₂ is taken as no richer than at 1000 K and 1 bar, and all else is at 0 K. Steam and hydrogen's other gaseous compounds are counted only as solids at 0 K, so in a crystal that hydrogen reduces easily the true formation energy is higher."], "caution": "Some of these results are doubtful; see the notes after them.", "structure": {"cell": {"a": 8.323, "b": 7.209, "c": 6.791}, "sites": [["Hg", "2a", 0, 0.1672, 0], ["Hg", "4b", 0.2497, 0.3333, 0.4999], ["Cd", "2a", 0, 0.8327, 0.4997], ["S", "2a", 0, 0.1641, 0.6231], ["S", "2a", 0, 0.8332, 0.1262], ["S", "4b", 0.2486, 0.6673, 0.6229]], "relaxed_in": "r²SCAN+rVV10", "starting_structure": "a calculated one from the Alexandria database"}, "values": {"host_band_gap_eV": 0.89, "stable_charges": [1, 0], "transition_levels": [{"charges": "+1/0", "above_valence_band_eV": 0.89, "below_conduction_band_eV": 0.0, "kind": "shallow donor"}], "formation_energy_with_fermi_level_at_valence_band_top_eV": {"+1": 0.1, "0": 0.98}, "formation_energy_with_fermi_level_in_mid_gap_eV": 0.54, "growth_for_these_energies": {"favours_the_defect": "most", "chemical_potentials_from_elements_at_0_K_eV": {"H": -0.71}, "in_equilibrium_with": ["H₂ gas at 1000 K and 1 bar"]}}, "ground_state": {"method": "r²SCAN+rVV10", "program": "our DFT code", "energy_above_hull_meV_per_atom": 36, "magnetic_order": "none"}, "notes_on_the_results": {"notes": ["Aligned by the mean electrostatic potential, HSE06's valence-band top lies 0.34 eV below r²SCAN+rVV10's, and its conduction-band bottom 0.29 eV above r²SCAN+rVV10's, whose gap is 0.26 eV with the supercell's settings. These values leave out spin–orbit coupling, which narrows the ground state's gap by 0.04 eV. Unless it is said below, a deep level stays put while those edges move, so its depth changes by that edge's shift.", "The level (+1/0) is shallow: no deeper state of its electron was found by a search that began in PBEsol, and a hydrogen-like model with a calculated band mass of 0.076 free-electron masses binds it by under 0.01 eV.", "At a charge of +1, it has 1 S at 1.36 Å.", "With the Fermi level at the valence-band top, the formation energy is 3.36 eV at a charge of −1. By these runs that charge is never stable, and in a larger cell the defect may not keep it.", "Only its likeliest places were calculated, so a lower one may have been missed. With so narrow a gap in r²SCAN the bands are far from parabolic, so the band mass is rough, and so is a shallow level's depth. Only the nearest neighbours are listed, so longer bonds may be left out.", "Another form of this crystal is 1 meV per atom lower, so this one may be unstable to a distortion that this supercell can't hold.", "The remaining notes are on the crystal's structure and ground state.", "In r²SCAN+rVV10, a gap as narrow as this crystal's is often half the real one, or less."]}, "run_times": {"this_property": ["Our DFT code, r²SCAN single point, 2 runs (16 atoms): 17 s (24 k-points) and 50 s (96 k-points) on 4 vCPUs (AMD EPYC).", "Our DFT code, r²SCAN single point with band energies (16 atoms, 72 k-points, bands at 93 k-points): 28 s on 16 vCPUs (AMD EPYC).", "Our DFT code, r²SCAN single point with band energies (16 atoms, 72 k-points, bands at 4 k-points): 35 s on 4 vCPUs (AMD EPYC).", "Our DFT code, HSE06 single point (16 atoms, 54 k-points): 2.0 min on 32 vCPUs (AMD EPYC).", "Our DFT code, r²SCAN single point with band energies (16 atoms, 54 k-points, bands at 4 k-points): 30 s on 4 vCPUs (AMD EPYC).", "Our DFT code, r²SCAN DFPT permittivity and Born charges with their ground state (16 atoms, 24 k-points): 4.3 min on 16 vCPUs (AMD EPYC).", "Our DFT code, r²SCAN DFPT Γ-point phonons with their ground state (16 atoms, 24 k-points): 37 min on 16 vCPUs (AMD EPYC).", "pydefect, finite-size charge corrections, 12 runs: 2 to 3 s each on 4 vCPUs (AMD EPYC), summing to 25 s.", "Its runs, timed or not, include those on the perfect crystal, and any on an element, but not those behind its hull of competing phases."]}}